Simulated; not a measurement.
{"formula": "Ba3ZnPtO6", "space_group": "R-3c", "property": "point defect", "of": {"defect": "Ba on Zn's site"}, "method": {"name": "r²SCAN supercell at one k-point, searched from several starting structures in PBEsol, corrected for its size, and set against HSE06's band edges", "program": "VASP 6.6.1, with our DFT code for the band edges and the permittivity, and pydefect 0.10.1 for the correction"}, "notes": ["Charges from +2 to −2 were calculated, in a supercell of 66 atoms whose images lie 10.1 Å apart. There, at one mean-value k-point, away from Γ, VASP relaxed 17 defect structures with PBEsol, and then, with r²SCAN, the best at each charge that the defect held. A relaxation stops, often at its first step in the second functional, once it is predicted to gain under 4 meV more in the first or 8 meV in the second, and that gain is counted. One that runs out of steps may have up to 50 meV left. The size correction (after Kumagai and Oba) uses a static permittivity of 15.1 to 15.2 by axis.", "The band edges are HSE06's, by our DFT code, 4.3 eV apart. Aligned by the mean electrostatic potential, HSE06's valence-band top lies 0.87 eV below r²SCAN's, and its conduction-band bottom 0.49 eV above r²SCAN's, whose gap is 2.94 eV with the supercell's settings. These values leave out spin–orbit coupling, which narrows the ground state's gap by 0.10 eV. Unless it is said below, a deep level stays put while those edges move, so its depth changes by that edge's shift.", "An electron that might trap itself beside it wasn't sought. This Ba has its usual valence at a charge of 0, so at −2 the last electrons may be trapped on the host's atoms beside it. Only the nearest neighbours are listed, so longer bonds may be left out.", "The remaining notes are on the crystal's structure and ground state.", "In our tests on compounds of Rh, Ir, Pd, Pt or Au with oxygen or a halogen, the gap in r²SCAN was typically 30 to 50% narrower than HSE06's, which may itself be too wide.", "With spin–orbit coupling a gap in r²SCAN is usually too narrow, so it needn't be nearer the real one than the gap without."], "caution": "Some of these results are doubtful; see the notes after them.", "values": {"stable_charges": null, "transition_levels": null, "formation_energy_with_fermi_level_at_valence_band_top_eV": null, "formation_energy_with_fermi_level_in_mid_gap_eV": null}, "structure": {"cell": {"a": 10.118, "c": 11.49}, "sites": [["Ba", "18e", 0.3621, 0, 0.25], ["Zn", "6a", 0, 0, 0.25], ["Pt", "6b", 0, 0, 0], ["O", "36f", 0.0161, 0.1619, 0.3856]], "relaxed_in": "r²SCAN", "starting_structure": "a guess, made by putting other elements into another crystal's structure, and relaxing or resizing it with learned potentials"}, "ground_state": {"method": "r²SCAN", "program": "our DFT code", "energy_above_hull_meV_per_atom": 0, "magnetic_order": "none"}, "notes_on_the_results": {"notes": ["The defect's levels aren't settled, since at a charge of −1 and −2 a run didn't finish or didn't settle.", "The study goes on without counting those runs of the defect, so none of the numbers below is settled. As the Fermi level rises through the gap, the defect's charge goes from +1 to 0, then −2. (+1/0) lies 0.35 eV above the valence-band top and 3.96 eV below the conduction-band bottom: its hole traps itself on a single Pt (one with 6 O neighbours). That comes from the closed shell's own orbital, counted from the band edge, which avoids the self-interaction that spreads such a carrier. This level moves with that edge, so HSE06's shift is no part of its depth. In our tests a carrier that spreads this far over its neighbours came out 0.2 to 0.3 eV too deep in a cell of the usual size. This study doesn't try the perfect crystal, which may trap a hole as deeply by itself. (0/−2) lies 3.01 eV above the valence-band top and 1.30 eV below the conduction-band bottom. It takes more than one electron at once, but there the charge −1 lies 0.05 eV higher, so near that a negative U isn't shown.", "At a charge of 0, it has 6 O at 2.53 Å and 2 Pt at 3.00 Å, where Zn had 6 O at 2.21 Å and 2 Pt at 2.87 Å. At a charge of −2, it has 6 O at 2.52 to 2.61 Å and 1 Pt at 2.88 Å, where Zn had 6 O at 2.21 Å and 1 Pt at 2.87 Å, and lies 0.3 Å off the site, and one O atom has moved 0.9 Å away from the defect's site. At a charge of +1 the defect has the trapped hole. 47% of its orbital is on one Pt, with 37% in all on four O nearby. The Pt's 6 bonds to O, of 2.02 to 2.10 Å, shorten by between 0.01 and 0.08 Å.", "Formation energy, not settled: 1.45 eV with the Fermi level in mid-gap (1.10 eV at the valence-band top and −1.15 eV at the conduction-band bottom), under the conditions of growth that favour the defect most, with chemical potentials, counted from the elements at 0 K, of −3.94 eV for Ba and −1.80 eV for Zn, in equilibrium with solid Ba₄PtO₆ from the Materials Project. Under the conditions that favour it least, it costs 0.57 eV more. Where the energy is below zero, the defect would form until it had moved the Fermi level.", "At a charge of −2 the defect can capture a hole from the valence-band top, which frees 2.96 eV. Its luminescence isn't settled, since its levels aren't, so these numbers are only for information. The atoms then move, by 5.5 amu^½ Å in mass-weighted distance, and give 1.08 eV to phonons, so the emission peaks at 1.89 eV. Of that relaxation, 0.21 eV is the correction for the cell's size, mostly for the ions' polarisation beyond it. The motion and its forces are only those within the cell. By the forces that set off that motion, the phonons' mean energy is 40 meV, and so the Huang–Rhys factor is 27. That makes the band 0.49 eV wide at half its height in the cold, and 0.61 eV at 300 K. The two states' parabolas cross 0.83 eV up, which is the classical barrier to capture without light. Any error in HSE06's gap passes into these energies. This capture is at the level (−1/−2), 2.96 eV above the valence-band top and 1.35 eV below the conduction-band bottom. That isn't among the levels above, since the state at a charge of −1 misses being stable by 0.05 eV where it comes nearest. In that state, with one unpaired electron and 54% of the atoms' spin on one Pt, it has 6 O at 2.52 to 2.56 Å and 2 Pt at 2.95 to 3.03 Å, where Zn had 6 O at 2.21 Å and 2 Pt at 2.87 Å.", "At a charge of −1 and −2 at least one starting structure didn't settle, or rearranged the whole cell, and is left out."], "on_the_method": {"known_error": "This sort of defect wasn't checked systematically, but donors' levels deeper than 0.1 eV were 0.4 eV from measured ones on average, and anion vacancies' 0.6 eV; formation energies were 0.5 eV off for Schottky and Frenkel pairs, nearly all in halides, and a like calculation of neutral oxygen vacancies was 0.8 eV off."}}, "run_times": {"this_property": ["Our DFT code, r²SCAN single point (22 atoms, 32 k-points): 15 s on 4 vCPUs (Intel Xeon).", "Our DFT code, HSE06 single point with band energies (22 atoms, 3×3×3 k-mesh, bands at 1 k-point): 57 s on 16 vCPUs (Intel Xeon).", "Our DFT code, r²SCAN single point with band energies (22 atoms, 54 k-points, bands at 4 k-points): 23 s on 4 vCPUs (Intel Xeon).", "Our DFT code, r²SCAN DFPT Γ-point phonons, permittivity and Born charges with their ground state (22 atoms, 32 k-points, further k-points of its own for the field's response): 36 s on 16 vCPUs (AMD EPYC).", "pydefect, finite-size charge corrections, 20 runs: 2 to 4 s each on 4 vCPUs (AMD EPYC), summing to 50 s.", "Its runs, timed or not, include those on the perfect crystal, and any on an element, but not those behind its hull of competing phases."]}}